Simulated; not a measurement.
{"formula": "Ba3Au2Al4", "space_group": "C2/m", "property": "optical response and colour of a metal", "method": {"name": "r²SCAN", "program": "dft", "known_error": "In our tests on 21 metals, its reflectance near 633 nm missed the measured one by 4 percentage points in the median, but by 19 to 28 in copper, TiN and AuAl₂, and in an earlier test by 38 in VN."}, "notes": ["The spectrum is that of independent particles, without local fields or spin–orbit coupling. The free electrons' damping isn't calculated, but taken as 0.1 eV. The transitions between bands are smeared by 0.1 eV, and their lifetimes, which would smooth peaks and dips, are left out.", "A reflectance is a flat surface's at normal incidence, and the colour is that of its mirror reflection in daylight. They and ε are means over polarisations. The film is free-standing and has that mean ε, and the sunlight is AM1.5G. The sphere is far smaller than the wavelength, and a value for a range is a mean over photon energy. The dip is the lowest clear local minimum from 390 to 750 nm, and its place is only rough.", "r²SCAN puts the filled d bands of Au too high, so any transitions from them begin too low, in a true metal by some tenths of an eV.", "The lowest plasmon is taken as the first energy at which ε₁ rises through zero with an ε₂ under 2, or under 5 if that zero is sharp. The strongest peak of energy loss can lie far higher. Over 8 eV ε₁ often grazes zero, so the plasmon can be many eV wide, and another zero could have counted. Its energy hasn't been tested against measurement."], "values": {"unscreened_plasma_energy_of_free_electrons_eV": 2.76, "least_unscreened_plasma_energy_over_polarisations_eV": 1.82, "polarisation_of_plasmon_and_onset": "in the direction in which the crystal conducts best", "lowest_plasmon_eV": 9.3, "interband_onset_eV": null, "reflectance_percent": {"450 nm": 43, "550 nm": 50, "633 nm": 52, "650 nm": 52}, "permittivity_at_633_nm": {"ε1": -2.7, "ε2": 13}, "dip_in_reflectance": {"wavelength_nm": 400, "reflectance_percent": 42}, "interband_ε2": {"0.5 eV": 62, "0.75 eV": 41, "1 eV": 30, "1.25 eV": 21, "1.5 eV": 18, "2 eV": 12, "3 eV": 8.6, "5 eV": 5.0}, "plasmonic_quality_−ε1/ε2_at_633_nm": 0.22, "colour_CIELAB": {"L*": 76, "a*": 0, "b*": 6, "C*": 6}, "sunlight_absorbed_by_an_opaque_piece_percent": 45, "daylight_through_a_10_nm_film_percent": 37, "width_of_hyperbolic_range_eV": 0.0, "absorption_of_a_small_sphere_in_water_um2_per_um3": {"400 to 700 nm": 23, "700 to 1350 nm": 7.1}, "mean_interband_ε2_from_800_to_2500_nm": 32}, "structure": {"cell": {"a": 12.588, "b": 4.492, "c": 9.689, "beta": 108.82}, "sites": [["Ba", "2a", 0, 0, 0], ["Ba", "4i", 0.4128, 0, 0.3147], ["Au", "4i", 0.3125, 0, 0.696], ["Al", "4i", 0.1693, 0, 0.4306], ["Al", "4i", 0.2687, 0, 0.9361]], "relaxed_in": "r²SCAN", "starting_structure": "a calculated one from the Alexandria database"}, "ground_state": {"method": "r²SCAN", "program": "dft", "energy_above_hull_meV_per_atom": 80, "magnetic_order": "none"}, "notes_on_the_results": {"notes": ["The free electrons' plasma energy is 2.76 eV (3.7 along b, 2.4 at 16° from c and 1.8 at 35° from a). The plasmon is given for light polarised in the direction in which the crystal conducts best. With the transitions between bands, the lowest plasmon lies at 9.30 eV, where that polarisation's ε₁ rises through zero and ε₂, with the free electrons' part, is 1.0.", "For light polarised in the direction in which the crystal conducts best, the ε₂ of the transitions between bands is already over 1 at 0.3 eV, the lowest energy that is looked at, so no onset is given. A clear window, in which it stays under 1 just above the plasmon, is looked for only where the plasmon lies under 5 eV.", "At 633 nm, by axis, ε is −6.7 + 12i along b, −4.6 + 14i at 18° from c and 3.1 + 12i at 37° from a. Depending on the polarisation, the reflectance runs from 41 to 59%, a contrast of 18 points.", "The absorption of a small sphere of it in water has no strong, clear peak between 0.5 and 5 eV, but rises to 92 μm² per μm³ by 5 eV. The sphere's plasmon needs ε₁ near −3.5 and a small ε₂.", "From 0.3 eV, the lowest energy that is looked at, to 3.67 eV, ε₁ is negative for one polarisation and positive for another, and that is the widest of several such stretches. But to count as hyperbolic it has to be larger in size than ε₂ in both, and no such range is 0.05 eV wide. Within that stretch it comes nearest at 2.59 eV, where ε is −3.6 + 8.4i along b and 3.3 + 7.7i perpendicular to the bc plane."]}, "run_times": {"this_property": ["r²SCAN single point with independent-particle optics (9 atoms, 240 k-points, 120-point k-mesh for the optics, 128 bands, k·p interpolation between the k-points): 2.0 min on 4 vCPUs (AMD EPYC)."]}}